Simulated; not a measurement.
{"formula": "K2CeYTe4", "space_group": "P2/m", "property": "effective masses", "method": {"name": "r²SCAN+rVV10 without spin–orbit coupling or phonons, as the bare bands' conductivity masses, averaged over each edge's carriers at 300 K", "program": "The DFT code and BoltzTraP2 26.3.1"}, "notes": ["A carrier's mass is the harmonic mean over directions.", "The distance to the next band is the least at one k-point, among the states within 0.1 eV of the edge.", "Spin–orbit coupling on its heavy atoms can change the masses markedly.", "The moments are held in their order, which a real crystal may have lost at 300 K. Another order, even of nearly the same energy, can halve or double a heavy mass.", "Values are capped at 50 mₑ. A heavier mass is only rough, and the interpolation's noise can make it far too light.", "The remaining notes are on the crystal's structure and ground state.", "r²SCAN leaves the 4f electron of trivalent Ce at the Fermi level, which can make an insulator a metal. A partly filled 4f shell has several states in r²SCAN, and a calculation can end in one that is up to 0.1 eV per atom above the lowest.", "r²SCAN+rVV10 can choose the wrong magnetic order, or give one to a crystal that really has none."], "caution": "Some of these results are doubtful; see the notes after them.", "values": {"electron_mass_mₑ": 12, "electron_masses_by_direction_mₑ": {"along a": 8.1, "along b": 10, "normal to the ab plane": 44}, "electron_density_of_states_mass_mₑ": 14, "effective_density_of_conduction_states_at_300_K_per_cm3": 1.3e+21, "distance_to_the_next_conduction_band_of_its_spin_eV": 0.0, "hole_mass_mₑ": "over 50", "hole_masses_by_direction_mₑ": {"along b": "over 50", "along a": "over 50", "normal to the ab plane": "over 50"}, "hole_density_of_states_mass_mₑ": 25, "effective_density_of_valence_states_at_300_K_per_cm3": 3.2e+21, "distance_to_the_next_valence_band_of_its_spin_eV": 0.75}, "structure": {"cell": {"a": 7.893, "b": 4.553, "c": 8.507, "beta": 107.97}, "sites": [["K", "1a", 0, 0, 0], ["K", "1e", 0.5, 0.5, 0], ["Ce", "1f", 0, 0.5, 0.5], ["Y", "1g", 0.5, 0, 0.5], ["Te", "2m", 0.2472, 0, 0.717], ["Te", "2n", 0.27, 0.5, 0.2868]], "relaxed_in": "r²SCAN+rVV10", "starting_structure": "a calculated one from the Alexandria database"}, "ground_state": {"method": "r²SCAN+rVV10", "program": "dft", "energy_above_hull_meV_per_atom": 4, "magnetic_order": "antiferromagnetic", "kind_of_order_is_decided_in_this_method": false}, "notes_on_the_results": {"notes": ["Holes: 3900 mₑ along b, 4400 along a and 42000 normal to the ab plane, with a harmonic mean of 5900. Their density-of-states mass, with all bands and valleys, is 25.3 mₑ. At the edge's own wavevector, the next band of its spin lies 0.75 eV lower. Among the states within 0.1 eV of the edge, that vertical distance is no smaller.", "The gap of these bands, 1.03 eV, is well under HSE06's, 2.08, so their edges may be other states than the real ones, or have other shapes.", "The conduction band may be cerium's 4f, which r²SCAN misplaces.", "The magnetic cell is twice as large as the crystal's primitive cell. That folds the bands, so the next band can be the same one, brought from another wavevector.", "The remaining notes are on the crystal's structure and ground state.", "The magnetic order is undecided, since the lowest states are too close to rank with confidence.", "Beside the open 4f shell of trivalent Ce, the gap in r²SCAN+rVV10 usually opens at the 4f levels, and one of this size was typically a third of HSE06's in our tests."], "on_the_method": {"known_error": "We have no test on magnets or on bands as narrow as its electrons' and holes', whose masses depend strongly on the functional, and whose real carriers often hop as small polarons."}}, "run_times": {"this_property": ["r²SCAN+rVV10 single point with band energies, 6 runs (16 atoms, 72 k-points, spin-polarised): from 69 s (bands at 37 k-points) to 8.2 min (bands at 255 k-points) on 16 vCPUs, summing to 26 min.", "BoltzTraP2, band interpolation and Boltzmann transport (16 atoms, 14 bands, 520 irreducible k-points): 7 s on 4 vCPUs (AMD EPYC).", "Together these used 6.8 vCPU-hours."]}}